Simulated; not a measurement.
{"formula": "Ti4Nb3Al9", "space_group": "P4/mmm", "property": "relaxed structure and formation energy", "method": {"name": "r²SCAN", "program": "dft", "known_error": "On alloys and other crystals with few anions or none in our tests, it missed measured formation enthalpies by 0.05 eV per atom and volumes by 1.5% on average. Its competing phases and elements may have used any of our builds. Put on one zero, their energies agreed within 0.13 meV per atom in nine of ten, but about one magnetic run in fifty ended in another state."}, "notes": ["A learned potential took the relaxation's first steps, and DFT finished it. No distortion of lower symmetry was looked for, except any that an order of spins or orbitals brings, so the crystal may be unstable against one.", "The hull is built from a list of measured and predicted phases of these elements, in the same method. Most of those were relaxed by a learned potential and then loosely by DFT, which in a few left the potential's cell as it was.", "In our tests the cohesive energies of 22 transition metals missed by 0.4 eV per atom on average, and a compound carries its elements' errors in proportion.", "The states at the Fermi level are averaged over about 0.1 eV.", "A label such as Ti1 counts that element's sites, in the structure's order.", "The formation energy is relative to ω-Ti (lower in r²SCAN than its usual form), bcc Nb and fcc Al.", "Our list of phases has no other structure of this formula, so none was compared.", "The relaxed crystal is itself among the listed phases, one from the Materials Project."], "values": {"formation_energy_eV_per_atom": -0.399, "energy_above_hull_meV_per_atom": 47, "cohesive_energy_eV_per_atom": 4.8, "band_gap_eV": 0.0, "states_at_fermi_level_per_eV_per_atom": 0.6, "unenhanced_sommerfeld_coefficient_mJ_per_K2_per_mol_of_atoms": 1.42, "density_g_per_cm3": 4.57, "volume_Å3_per_atom": 16.19, "magnetic_order": "none", "dimensions_of_bonding": 3, "is_polar": false, "nearest_neighbours_Å": {"Al–Al": 2.81, "Ti–Al": 2.81, "Ti–Nb": 2.81}, "neighbours": {"Ti1 and Ti2": "4 Nb at 2.81 Å and 8 Al at 2.86 Å [cuboctahedron]", "Ti3": "2 Nb at 2.81 Å and 10 Al (2 at 2.81 and 8 at 2.85 Å) [cuboctahedron]", "Nb1 and Nb2": "4 Ti at 2.81 Å and 8 Al at 2.85 to 2.86 Å [cuboctahedron]", "Al1": "4 Ti at 2.81 Å and 8 Al at 2.85 Å [cuboctahedron]", "Al2": "5 Al (4 at 2.81 and 1 at 2.85 Å), 3 Nb (1 at 2.85 and 2 at 2.86 Å) and 4 Ti (2 at 2.85 and 2 at 2.86 Å) [cuboctahedron]"}, "shortest_distances_of_other_pairs_Å": {"Ti–Ti": 3.98, "Nb–Nb": 3.98}, "lowest_mixture_of_other_formulas": [{"formula": "TiNbAl2", "space_group": "P4/mmm", "share_of_atoms": 0.375, "formation_energy_eV_per_atom": -0.428, "structure_is_from": "Alexandria"}, {"formula": "Ti5NbAl6", "space_group": "Immm", "share_of_atoms": 0.375, "formation_energy_eV_per_atom": -0.441, "structure_is_by_analogy": true}, {"formula": "NbAl3", "space_group": "I4/mmm", "share_of_atoms": 0.25, "formation_energy_eV_per_atom": -0.481, "structure_is_from": "the Materials Project"}], "energy_above_that_mixture_meV_per_atom": 47}, "structure": {"cell": {"a": 5.623, "c": 8.19}, "sites": [["Ti", "1a", 0, 0, 0], ["Ti", "1c", 0.5, 0.5, 0], ["Ti", "2e", 0, 0.5, 0.5], ["Nb", "1b", 0, 0, 0.5], ["Nb", "2f", 0, 0.5, 0], ["Al", "1d", 0.5, 0.5, 0.5], ["Al", "8r", 0.2499, 0.2499, 0.2505]], "relaxed_in": "r²SCAN", "before_relaxation": {"source": "a calculated one from the Materials Project", "space_group": "P4/mmm", "cell": {"a": 5.678, "c": 8.166}, "sites": [["Ti", "1a", 0, 0, 0], ["Ti", "1c", 0.5, 0.5, 0], ["Ti", "2e", 0, 0.5, 0.5], ["Nb", "1b", 0, 0, 0.5], ["Nb", "2f", 0, 0.5, 0], ["Al", "1d", 0.5, 0.5, 0.5], ["Al", "8r", 0.2494, 0.2494, 0.25]]}}, "notes_on_the_results": {"notes": ["No lower state came from starting with parallel or opposed spins."]}, "run_times": {"relaxation_and_ground_state": ["r²SCAN single point, 10 runs (16 atoms): from 7 s (200 k-points, light settings) to 27 s (150 k-points, spin-polarised, light settings) on 4 vCPUs, summing to 2.7 min.", "r²SCAN single point, 2 runs (32 atoms, 100 k-points, spin-polarised, light settings): 29 to 34 s each on 16 vCPUs.", "r²SCAN relaxation (16 atoms, 150 k-points, 5 steps): 4 s on one H100 GPU.", "r²SCAN single point with band energies (16 atoms, 245 k-points, bands at 108 k-points): 22 s on 4 vCPUs (Intel Xeon 6975P-C).", "Together these used 29 vCPU-minutes and 4 s of an H100."]}}